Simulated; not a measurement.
{"formula": "Rb3Sr3IO8", "space_group": "R-3m", "property": "spin–orbit splittings at the band edges", "method": {"name": "r²SCAN with spin–orbit coupling", "program": "dft", "known_error": "In our tests on 11 semiconductors with no atom heavier than tellurium, r²SCAN's split-off energies were typically 5% under the measured ones (in Carrier and Wei, arXiv:cond-mat/0403409), while its gaps are usually too narrow, and its spin splittings have had only one test against measurement (Sakano et al., arXiv:1205.3005)."}, "notes": ["The bands, and so the gap, were made self-consistent with spin–orbit coupling, with no atom moved.", "The crystal has an inversion, which with time reversal keeps every level twofold, so no band's spins are split."], "values": {"r²SCAN_gap_without_the_coupling_eV": 0.8, "r²SCAN_gap_with_the_coupling_eV": 0.8, "valence_top_at": "Γ", "conduction_bottom_at": "Γ", "valence_spin_splitting_meV": 0, "valence_spin_splitting_coefficient_α_eV_Å": 0, "conduction_spin_splitting_meV": 0, "conduction_spin_splitting_coefficient_α_eV_Å": 0}, "structure": {"cell": {"a": 7.267, "c": 19.606}, "sites": [["Rb", "9d", 0.5, 0, 0.5], ["Sr", "9e", 0.5, 0, 0], ["I", "3a", 0, 0, 0], ["O", "6c", 0, 0, 0.2718], ["O", "18h", 0.1253, 0.8747, 0.0549]], "relaxed_in": "r²SCAN", "starting_structure": "a calculated one from the Alexandria database"}, "ground_state": {"method": "r²SCAN", "program": "dft", "energy_above_hull_meV_per_atom": 49, "magnetic_order": "none"}, "notes_on_the_results": {"notes": ["Without the coupling, the valence edge at Γ has three levels within 150 meV. With it, the second pair of levels there lies 2.1 meV lower than the first, and the third 151 meV lower. The closest fit to one threefold level has a split-off energy of 3.2 meV. That doesn't count as a value, since unrelated levels can fit so small an energy by chance.", "Without the coupling, the conduction edge isn't a threefold level that lies clear of the other bands, so it gets no split-off energy.", "The remaining notes are on the crystal's structure and ground state.", "At its size, the gap in r²SCAN is typically 20 to 40% too narrow, by our tests, and can be under half the real one."]}, "run_times": {"this_property": ["r²SCAN+SOC single point with band energies (15 atoms, 4×4×4 k-mesh, with a search for the band edges over many further k-points): 15 s on 16 vCPUs (Intel Xeon)."]}}